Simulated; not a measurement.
{"material": "amorphous Al₀.₉P₀.₁O₁.₆ on 4H-SiC", "family": "amorphous insulators on GaN and silicon carbide", "design": {"channel": "4H-SiC", "host": "Al", "guest": "P", "share": 0.1, "nitrogen": 0}, "what": "one cell of amorphous Al₀.₉P₀.₁O₁.₆", "formula": "Al43O77P5", "method": "Quenched from the melt with the learned potential PET-MAD, which also gave the vibrations, and relaxed with its cell in r²SCAN (our DFT code). The gap with vibrations is from one snapshot, so its difference from the gap at rest is noisy. A gap is at Γ. It passes over one filled level for every 20 anions, and up to as many empty ones that are spread over fewer than ten atoms. Our DFT code is version 0.2.0, and VASP is version 6.6.1, in our patched build r10. PET-MAD gives forces in two ways, as the gradient of its energy and by a quicker direct prediction, which needn't agree with it. This cell was quenched with the gradient, and the glasses in the method's own check against measurements with the direct forces. The optical permittivity is from r²SCAN in VASP.", "check_against_measurements": {"summary": "Barriers for holes were compared with 18 photoemission values from three groups, mostly of simple oxides on GaN. A change of insulator within one group's values was 0.63 eV off, against 1.03 eV for predicting no change, but among the metal oxides alone it was hardly better than predicting no change. Barriers for electrons failed the same check (1.6 eV off, no better than no change), and oxynitrides, the interface's own dipole and the other properties are unchecked.", "properties": {"barrier for holes": {"bar": "missed, with an error in a change of 0.63 eV, where 0.5 was allowed and predicting no change gives 1.03", "least_change_taken_as_resolved": "0.65 eV"}}, "failed": {"barrier for electrons": "an error in a change of 1.63 eV, against a bar of 0.50 and 1.60 for predicting no change"}}, "known_limit": "Against 12 measured cases on GaN and SiC, ten of this method's conduction edges were within about 0.8 eV, as often high as low. MgO's was about 3 eV too low, and that of an oxide of Al and Ti 1.5 eV too high. So a change in the barrier for electrons between insulators was no better than predicting none.", "caveats": ["By our own rule, a cell is partly crystallised if its cations' strongest Bragg peak is over half a perfect crystal's. Glassy ones have 0.15 to 0.4 of it, and some lie between.", "The hybrid's gaps of these glasses can miss those of real films by about 2 eV either way. Silica's is 9.9 eV against a measured 8.9 (Afanas'ev and Stesmans, 2000), and MgO's barriers on GaN are 2.3 eV for holes and 0.1 for electrons, against a measured 1.2 and 2.8 (Supardan and colleagues, 2019)."], "quench_ps": 14.7, "partly_crystallised": false, "density_g_cm3": 2.593, "optical_permittivity_zz": 2.404, "gap_ev": {"r2scan": 4.29, "hse06": 5.393, "dielectric_dependent_pbe0": 7.812, "dielectric_dependent_pbe0_with_vibrations": 7.535}, "cations": {"Al": {"anions_around": 4.302, "median_bond_angstrom": 1.791}, "P": {"anions_around": 4.0, "median_bond_angstrom": 1.527}}, "largest_force_left_ev_angstrom": 0.025, "structure_from_learned_potential": {"lattice_angstrom": [[11.828, 0.0, 0.0], [0.0, 11.828, 0.0], [0.0, 0.0, 11.828]], "sites_fractional": [["Al", 0.6259, 0.6766, 0.0121], ["O", 0.9703, 0.3611, 0.5253], ["O", 0.8462, 0.0924, 0.7513], ["O", 0.2474, 0.8082, 0.674], ["Al", 0.52, 0.6865, 0.506], ["O", 0.116, 0.7074, 0.2972], ["O", 0.7398, 0.5047, 0.6701], ["Al", 0.6361, 0.4378, 0.4378], ["O", 0.1805, 0.5667, 0.6184], ["P", 0.8515, 0.2698, 0.2129], ["Al", 0.0316, 0.5879, 0.6351], ["O", 0.3732, 0.6592, 0.5273], ["O", 0.529, 0.2707, 0.7259], ["Al", 0.4611, 0.3057, 0.5938], ["O", 0.3634, 0.4258, 0.5798], ["Al", 0.2331, 0.9876, 0.4056], ["O", 0.4193, 0.2135, 0.9418], ["O", 0.962, 0.2813, 0.8369], ["O", 0.3035, 0.1025, 0.3322], ["O", 0.9281, 0.8912, 0.3022], ["O", 0.9805, 0.9717, 0.1142], ["Al", 0.6505, 0.3697, 0.7103], ["O", 0.0505, 0.9325, 0.7049], ["P", 0.4224, 0.6225, 0.0833], ["O", 0.7858, 0.3021, 0.6664], ["Al", 0.5041, 0.8863, 0.913], ["O", 0.9643, 0.2027, 0.2132], ["O", 0.718, 0.8832, 0.7586], ["Al", 0.7077, 0.0685, 0.2741], ["O", 0.3036, 0.6655, 0.0627], ["Al", 0.2998, 0.186, 0.458], ["Al", 0.6537, 0.8882, 0.4538], ["O", 0.9449, 0.5831, 0.5138], ["Al", 0.287, 0.6712, 0.6462], ["Al", 0.2323, 0.1056, 0.6752], ["O", 0.6322, 0.8254, 0.9645], ["Al", 0.3781, 0.5225, 0.4642], ["Al", 0.8853, 0.6939, 0.4383], ["O", 0.0376, 0.7263, 0.6872], ["O", 0.1537, 0.5278, 0.1295], ["Al", 0.2932, 0.8789, 0.8017], ["Al", 0.9156, 0.4706, 0.3822], ["Al", 0.7603, 0.8019, 0.877], ["O", 0.472, 0.8716, 0.7645], ["O", 0.5619, 0.49, 0.7735], ["Al", 0.1245, 0.9886, 0.1528], ["O", 0.1444, 0.3692, 0.7121], ["Al", 0.0312, 0.816, 0.8125], ["O", 0.2736, 0.5001, 0.3586], ["Al", 0.5064, 0.3981, 0.1808], ["O", 0.1854, 0.8617, 0.471], ["O", 0.7238, 0.6199, 0.099], ["O", 0.163, 0.8102, 0.8833], ["O", 0.5358, 0.8106, 0.4362], ["O", 0.2023, 0.8769, 0.1151], ["O", 0.7451, 0.9845, 0.3905], ["Al", 0.4045, 0.2576, 0.8044], ["O", 0.4783, 0.5873, 0.9643], ["Al", 0.2466, 0.7951, 0.0096], ["O", 0.4006, 0.0893, 0.1075], ["O", 0.8752, 0.6165, 0.3104], ["O", 0.5093, 0.711, 0.1154], ["Al", 0.8507, 0.4273, 0.6026], ["O", 0.2568, 0.0648, 0.5323], ["Al", 0.1546, 0.5738, 0.2724], ["O", 0.7775, 0.977, 0.1726], ["Al", 0.3077, 0.1744, 0.1957], ["Al", 0.5143, 0.2299, 0.3291], ["O", 0.1909, 0.2887, 0.4786], ["O", 0.7755, 0.7919, 0.4681], ["O", 0.5818, 0.3676, 0.3153], ["O", 0.3309, 0.2186, 0.6762], ["O", 0.127, 0.9696, 0.3037], ["O", 0.0646, 0.4695, 0.3386], ["O", 0.3475, 0.395, 0.8211], ["O", 0.5931, 0.7042, 0.6405], ["O", 0.4367, 0.2369, 0.4614], ["O", 0.3394, 0.5907, 0.7572], ["O", 0.5145, 0.0284, 0.9368], ["O", 0.0461, 0.3574, 0.0702], ["O", 0.6382, 0.9575, 0.5876], ["P", 0.8866, 0.9077, 0.1747], ["Al", 0.5894, 0.8502, 0.6839], ["O", 0.5946, 0.1731, 0.0586], ["Al", 0.8297, 0.2416, 0.7953], ["Al", 0.869, 0.9144, 0.4435], ["Al", 0.1083, 0.834, 0.6005], ["O", 0.4189, 0.2783, 0.2204], ["O", 0.8734, 0.7877, 0.1322], ["O", 0.0834, 0.1544, 0.6461], ["P", 0.4826, 0.1253, 0.015], ["Al", 0.0846, 0.2975, 0.5913], ["O", 0.9038, 0.8169, 0.8793], ["O", 0.5705, 0.1002, 0.3053], ["O", 0.3645, 0.844, 0.9348], ["O", 0.9514, 0.5522, 0.0848], ["O", 0.2631, 0.0196, 0.784], ["O", 0.5883, 0.3979, 0.0635], ["O", 0.5299, 0.5514, 0.4393], ["O", 0.8035, 0.2774, 0.0932], ["O", 0.2002, 0.2901, 0.2458], ["Al", 0.9746, 0.0561, 0.6747], ["Al", 0.852, 0.6377, 0.16], ["O", 0.7115, 0.2941, 0.8691], ["O", 0.419, 0.5207, 0.163], ["Al", 0.6764, 0.2948, 0.0141], ["O", 0.987, 0.8113, 0.4774], ["Al", 0.4353, 0.5139, 0.8409], ["O", 0.9574, 0.4891, 0.7147], ["Al", 0.1795, 0.3792, 0.3602], ["Al", 0.0314, 0.4049, 0.8131], ["Al", 0.7627, 0.995, 0.6682], ["Al", 0.6563, 0.5996, 0.7369], ["O", 0.8699, 0.3861, 0.263], ["O", 0.5922, 0.3678, 0.5594], ["O", 0.7819, 0.4534, 0.4579], ["O", 0.6983, 0.6639, 0.8623], ["O", 0.7735, 0.1995, 0.2881], ["Al", 0.2681, 0.4557, 0.699], ["O", 0.0811, 0.496, 0.9246], ["P", 0.057, 0.4857, 0.0534], ["O", 0.1741, 0.1268, 0.1227], ["Al", 0.083, 0.8329, 0.3556], ["Al", 0.0904, 0.2468, 0.1545], ["O", 0.8799, 0.9973, 0.5694]]}, "structure_after_r2scan": {"lattice_angstrom": [[11.684, 0.15, -0.24], [0.15, 12.061, 0.043], [-0.24, 0.043, 11.583]], "sites_fractional": [["Al", 0.626, 0.6764, 0.014], ["O", 0.9689, 0.3668, 0.5218], ["O", 0.8465, 0.0925, 0.748], ["O", 0.2488, 0.8031, 0.6775], ["Al", 0.5156, 0.6875, 0.5026], ["O", 0.1171, 0.71, 0.295], ["O", 0.7387, 0.5046, 0.6733], ["Al", 0.6345, 0.4415, 0.4348], ["O", 0.1806, 0.5668, 0.6246], ["P", 0.8502, 0.267, 0.2176], ["Al", 0.0314, 0.59, 0.6422], ["O", 0.3705, 0.6569, 0.5303], ["O", 0.5313, 0.2739, 0.7263], ["Al", 0.4635, 0.3089, 0.5905], ["O", 0.3634, 0.4265, 0.5826], ["Al", 0.2309, 0.9884, 0.4049], ["O", 0.418, 0.2051, 0.9398], ["O", 0.9692, 0.2791, 0.84], ["O", 0.3019, 0.0992, 0.3312], ["O", 0.9238, 0.8882, 0.2955], ["O", 0.9762, 0.9633, 0.104], ["Al", 0.6543, 0.3711, 0.7143], ["O", 0.0498, 0.9314, 0.703], ["P", 0.4278, 0.629, 0.0923], ["O", 0.7909, 0.3059, 0.6656], ["Al", 0.5089, 0.8876, 0.9166], ["O", 0.9646, 0.1999, 0.2097], ["O", 0.7167, 0.8866, 0.7637], ["Al", 0.7022, 0.0698, 0.2661], ["O", 0.3066, 0.6742, 0.0725], ["Al", 0.299, 0.1828, 0.4586], ["Al", 0.6469, 0.8842, 0.4457], ["O", 0.9469, 0.585, 0.5147], ["Al", 0.289, 0.6677, 0.6532], ["Al", 0.2329, 0.1049, 0.6767], ["O", 0.6366, 0.8227, 0.9725], ["Al", 0.3785, 0.5231, 0.4674], ["Al", 0.8853, 0.6936, 0.4352], ["O", 0.0381, 0.7271, 0.6899], ["O", 0.1607, 0.5251, 0.1326], ["Al", 0.2962, 0.8783, 0.8039], ["Al", 0.9182, 0.4692, 0.3884], ["Al", 0.7629, 0.8005, 0.8828], ["O", 0.4717, 0.8718, 0.7655], ["O", 0.5671, 0.489, 0.7811], ["Al", 0.1197, 0.9936, 0.1494], ["O", 0.1478, 0.367, 0.7119], ["Al", 0.0329, 0.8176, 0.8136], ["O", 0.2742, 0.498, 0.3583], ["Al", 0.4994, 0.3947, 0.1723], ["O", 0.1856, 0.865, 0.4711], ["O", 0.7238, 0.6071, 0.0993], ["O", 0.1673, 0.8152, 0.8872], ["O", 0.5273, 0.8093, 0.4307], ["O", 0.21, 0.8881, 0.1214], ["O", 0.7365, 0.9757, 0.379], ["Al", 0.407, 0.2579, 0.8028], ["O", 0.4821, 0.5976, 0.97], ["Al", 0.2529, 0.8043, 0.0173], ["O", 0.4041, 0.0854, 0.1092], ["O", 0.8778, 0.6174, 0.3066], ["O", 0.5166, 0.7118, 0.1289], ["Al", 0.8503, 0.4305, 0.6047], ["O", 0.2562, 0.0643, 0.5326], ["Al", 0.1534, 0.576, 0.276], ["O", 0.7728, 0.9833, 0.16], ["Al", 0.307, 0.1709, 0.1927], ["Al", 0.5137, 0.2344, 0.3283], ["O", 0.1894, 0.287, 0.4761], ["O", 0.7734, 0.7897, 0.4639], ["O", 0.5801, 0.3679, 0.3106], ["O", 0.3298, 0.2159, 0.675], ["O", 0.118, 0.9737, 0.3027], ["O", 0.0648, 0.4727, 0.3383], ["O", 0.353, 0.3931, 0.8275], ["O", 0.5919, 0.7057, 0.6407], ["O", 0.4336, 0.2401, 0.4583], ["O", 0.3449, 0.5859, 0.7654], ["O", 0.5239, 0.0256, 0.9418], ["O", 0.0377, 0.3656, 0.0757], ["O", 0.6351, 0.9523, 0.5824], ["P", 0.8795, 0.9073, 0.1649], ["Al", 0.5879, 0.8498, 0.683], ["O", 0.5984, 0.1708, 0.0638], ["Al", 0.8352, 0.239, 0.7952], ["Al", 0.8641, 0.9099, 0.4387], ["Al", 0.1075, 0.8322, 0.5996], ["O", 0.4151, 0.2777, 0.2123], ["O", 0.858, 0.79, 0.1224], ["O", 0.0803, 0.1546, 0.6427], ["P", 0.4856, 0.1207, 0.0177], ["Al", 0.0856, 0.297, 0.5885], ["O", 0.9075, 0.8138, 0.8817], ["O", 0.5673, 0.1059, 0.3048], ["O", 0.3713, 0.8469, 0.9424], ["O", 0.9578, 0.5641, 0.0771], ["O", 0.2645, 0.0167, 0.7858], ["O", 0.5657, 0.3899, 0.0434], ["O", 0.5273, 0.5537, 0.438], ["O", 0.7959, 0.2844, 0.0966], ["O", 0.2, 0.2882, 0.2441], ["Al", 0.9741, 0.0557, 0.6697], ["Al", 0.8535, 0.6397, 0.1557], ["O", 0.7145, 0.2925, 0.8665], ["O", 0.425, 0.5247, 0.1674], ["Al", 0.6693, 0.2928, 0.0097], ["O", 0.9875, 0.8097, 0.4755], ["Al", 0.4431, 0.5071, 0.8539], ["O", 0.9591, 0.4891, 0.7171], ["Al", 0.1811, 0.3797, 0.3566], ["Al", 0.0366, 0.3998, 0.8141], ["Al", 0.7612, 0.992, 0.6677], ["Al", 0.6554, 0.5987, 0.7399], ["O", 0.8709, 0.3774, 0.2739], ["O", 0.5926, 0.3699, 0.5565], ["O", 0.7797, 0.4625, 0.4574], ["O", 0.6999, 0.6671, 0.864], ["O", 0.7762, 0.1927, 0.2898], ["Al", 0.2697, 0.4559, 0.7034], ["O", 0.0893, 0.4914, 0.9243], ["P", 0.0604, 0.4885, 0.0535], ["O", 0.1692, 0.1284, 0.1161], ["Al", 0.0818, 0.835, 0.3517], ["Al", 0.0869, 0.2483, 0.1506], ["O", 0.8746, 0.9943, 0.5651]]}, "run_times": ["r²SCAN and HSE06 on the channel's crystal in our DFT code (8 atoms): 8 s on 16 vCPUs (Intel Xeon).", "melt and quench of the insulator on the channel with PET-MAD, 10 runs (294 atoms): 585 to 1,849 s each on 16 vCPUs (AMD EPYC, Intel Xeon).", "r²SCAN relaxation of the stack in our DFT code, 10 runs (390 atoms): 152 to 648 s each on 16 vCPUs (Intel Xeon).", "melt, quench and vibrations of the glass with PET-MAD, on its energy's gradient, 6 runs (125 atoms): 3,792 to 4,442 s each on 4 vCPUs (AMD EPYC).", "r²SCAN relaxation of the glass in our DFT code, 6 runs (125 atoms): 90 to 235 s each on 16 vCPUs (AMD EPYC, Intel Xeon).", "levels of the glass in our DFT code, once with HSE06 and twice with dielectric-dependent PBE0, 6 runs (125 atoms): 140 to 369 s each on 16 vCPUs (AMD EPYC, Intel Xeon)."]}